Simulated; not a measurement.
{"formula": "PuI2Cl", "space_group": "Immm", "property": "Bader charges", "method": {"name": "r²SCAN+rVV10, with Bader's analysis of the density", "program": "our DFT code", "known_error": "In our tests on over 100 crystals, our DFT code's and VASP's mean charges of an element differed by 0.01 e in the median, and by about 0.3 e at most, in perchlorates, where our DFT code's match a calculation with all the electrons."}, "notes": ["A Bader charge is not an oxidation state: in a salt it's usually smaller, and in an alloy it also counts how the atoms share the space.", "Our own script averages the atoms' charges, and gives any maximum of the density on a bond between two like atoms of a non-metal or metalloid to those atoms.", "The values leave out spin–orbit coupling.", "The remaining notes are on the crystal's structure and ground state.", "A partly filled 5f shell has several states in r²SCAN, and a calculation can end in one that is up to 0.1 eV per atom above the lowest, with another gap and another ranking of the magnetic orders.", "r²SCAN puts the filled 5f levels of plutonium too high and the empty ones too low, so the real gap may be much wider than r²SCAN's, as it was by 1.5 to 2 eV in our tests of three dioxides.", "With spin–orbit coupling a gap in r²SCAN+rVV10 is usually too narrow, so it needn't be nearer the real one than the gap without.", "r²SCAN+rVV10 can choose the wrong magnetic order, or give one to a crystal that really has none."], "caution": "The crystal's structure or ground state is in some doubt; see the notes after the results.", "values": {"mean_charges_e": {"Pu": 1.86, "I": -0.57, "Cl": -0.72}, "mean_basin_volumes_Å3": {"Pu": 22.0, "I": 51.2, "Cl": 35.6}}, "structure": {"cell": {"a": 4.47, "b": 5.451, "c": 13.178}, "sites": [["Pu", "2a", 0, 0, 0], ["I", "4j", 0.5, 0, 0.1624], ["Cl", "2d", 0.5, 0, 0.5]], "relaxed_in": "r²SCAN+rVV10", "starting_structure": "a calculated one from the Alexandria database"}, "ground_state": {"method": "r²SCAN+rVV10", "program": "our DFT code", "energy_above_hull_meV_per_atom": 56, "magnetic_order": "ferromagnetic", "kind_of_order_is_decided_in_this_method": false}, "notes_on_the_results": {"notes": ["The remaining notes are on the crystal's structure and ground state.", "The crystal's relaxation moved far from the starting structure.", "The crystal's relaxation began in space group C2/m with 4 atoms in the primitive cell, and ended within 0.03 Å of the higher symmetry of space group Immm.", "The ground state's moments on plutonium are the spins alone, without the orbital moments that spin–orbit coupling brings. The real moments on plutonium, and their order, may be quite different, or they may vanish.", "The magnetic order is undecided, since the lowest states are too close to rank with confidence."]}, "run_times": {"this_property": ["Our DFT code, r²SCAN+rVV10 single point with Bader charges (4 atoms, 288 k-points, spin-polarised): 87 s on 4 vCPUs (Intel Xeon)."]}}